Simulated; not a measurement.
{"formula": "Ca5Pd2Ag2", "space_group": "Cmce", "property": "Bader charges", "method": {"name": "r²SCAN, with Bader's analysis of the density", "program": "our DFT code", "known_error": "In our tests on over 100 crystals, our DFT code's and VASP's mean charges of an element differed by 0.01 e in the median, and by about 0.3 e at most, in perchlorates, where our DFT code's match a calculation with all the electrons."}, "notes": ["Sites are numbered by element in the order of the structure's list, and are given only where an element's atoms differ by 0.05 e or more.", "A Bader charge is not an oxidation state: in a salt it's usually smaller, and in an alloy it also counts how the atoms share the space.", "Our own script averages the atoms' charges, and gives any maximum of the density on a bond between two like atoms of a non-metal or metalloid to those atoms.", "Electrons between the atoms, as in an electride, count as an atom's unless the density has a maximum there."], "structure": {"cell": {"a": 15.51, "b": 7.8, "c": 7.82}, "sites": [["Ca", "4a", 0, 0, 0], ["Ca", "16g", 0.1305, 0.1723, 0.3309], ["Pd", "8f", 0, 0.1238, 0.625], ["Ag", "8d", 0.2078, 0, 0]], "relaxed_in": "r²SCAN", "starting_structure": "a calculated one from the Alexandria database"}, "values": {"mean_charges_e": {"Ca": 1.32, "Pd": -1.79, "Ag": -1.51}, "charges_of_unlike_sites_e": {"Ca1": 1.26, "Ca2": 1.33}, "mean_basin_volumes_Å3": {"Ca": 15.7, "Pd": 36.6, "Ag": 42.5}}, "ground_state": {"method": "r²SCAN", "program": "our DFT code", "energy_above_hull_meV_per_atom": 46, "magnetic_order": "none"}, "run_times": {"this_property": ["Our DFT code, r²SCAN single point with Bader charges (18 atoms, 200 k-points): 21 s on 16 vCPUs (Intel Xeon)."]}}